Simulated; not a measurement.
{"formula": "Mg6Zn2Al", "space_group": "Immm", "property": "plasma frequency and Fermi velocity", "method": {"name": "r²SCAN", "program": "The DFT code and BoltzTraP2 26.3.1", "known_error": "In our tests on 28 metals, its plasma frequencies missed the measured ones by 13% in the median and were mostly too high, most of all in the magnets Fe and FeSn, at 1.7 and 2.6 times the measured."}, "notes": ["BoltzTraP2 interpolated the bands from 5373 irreducible k-points. The sums over the Fermi surface are at 300 K, without spin–orbit coupling. The plasma frequency is Drude's, unscreened. All electrons are taken to have one mean free path λ, which isn't calculated. Correlations that make electrons heavier are left out."], "structure": {"cell": {"a": 8.347, "b": 8.913, "c": 9.698}, "sites": [["Mg", "8l", 0, 0.2096, 0.1718], ["Mg", "8m", 0.304, 0, 0.2516], ["Mg", "8n", 0.3109, 0.2821, 0], ["Zn", "4e", 0.1613, 0, 0], ["Zn", "4i", 0, 0, 0.372], ["Al", "2b", 0, 0.5, 0.5], ["Al", "2d", 0.5, 0, 0.5]], "relaxed_in": "r²SCAN", "starting_structure": "a calculated one from the Alexandria database"}, "values": {"plasma_frequency_eV": 5.56, "rms_fermi_velocity_1e5_m_per_s": 8.54, "resistivity_times_mean_free_path_1e-16_ohm_m2": 14.4, "lowest_plasma_frequency_eV": 5.2, "highest_plasma_frequency_eV": 5.83, "resistivity_times_mean_free_path_along_best_axis_1e-16_ohm_m2": 13.0, "resistivity_times_mean_free_path_along_worst_axis_1e-16_ohm_m2": 16.2}, "ground_state": {"method": "r²SCAN", "program": "dft", "energy_above_hull_meV_per_atom": 33, "magnetic_order": "none"}, "notes_on_the_results": {"notes": ["The plasma frequency is 5.83 eV along c, 5.62 along a and 5.20 along b, with a root mean square of 5.56. On their own k-mesh, these sums have 0.32 states per eV and atom at the Fermi level.", "The resistivity times λ is 13.0 × 10⁻¹⁶ Ω m² along c, 14.5 along a and 16.2 along b, with a harmonic mean of 14.4."]}, "run_times": {"this_property": ["r²SCAN single point with band energies, 13 runs (18 atoms, 5×5×5 k-mesh): from 13 s (bands at 46 k-points) to 1.8 min (bands at 1,879 k-points) on 16 vCPUs (AMD EPYC), summing to 9.3 min.", "BoltzTraP2, band interpolation and Boltzmann transport, 5 runs (18 atoms, 7 bands): from 7 s (46 irreducible k-points) to 32 s (1,879 irreducible k-points) on 4 vCPUs (Intel Xeon), summing to 69 s.", "BoltzTraP2, band interpolation and Boltzmann transport (18 atoms, 7 bands, 5,373 irreducible k-points): 96 s on 32 vCPUs (AMD EPYC).", "Together these used 3.4 vCPU-hours."]}}